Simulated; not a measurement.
{"formula": "Pd3Au2Ge", "space_group": "Cmmm", "property": "relaxed structure and formation energy", "method": {"name": "r²SCAN", "program": "dft", "known_error": "On alloys and other crystals with few anions or none in our tests, it missed measured formation enthalpies by 0.05 eV per atom and volumes by 1.5% on average. Its competing phases and elements may have used any of our builds. Put on one zero, their energies agreed within 0.13 meV per atom in nine of ten, but about one magnetic run in fifty ended in another state."}, "notes": ["A learned potential took the relaxation's first steps, and DFT finished it. No distortion of lower symmetry was looked for, except any that an order of spins or orbitals brings, so the crystal may be unstable against one.", "The values with spin–orbit coupling rest on a further run, with no atom moved. All the others leave it out.", "The hull is built from a list of measured and predicted phases of these elements, in the same method. Most of those were relaxed by a learned potential and then loosely by DFT, which in a few left the potential's cell as it was.", "In our tests the cohesive energies of 22 transition metals missed by 0.4 eV per atom on average, and a compound carries its elements' errors in proportion.", "The states at the Fermi level are averaged over about 0.1 eV.", "A label such as Pd1 counts that element's sites, in the structure's order.", "The formation energy is relative to fcc Pd (ferromagnetic in r²SCAN, unlike the real metal; the moments lower that metal by about 10 meV per Pd atom), fcc Au and diamond Ge.", "Our list of phases has no other structure of this formula, so none was compared."], "values": {"formation_energy_eV_per_atom": -0.235, "energy_above_hull_meV_per_atom": 80, "cohesive_energy_eV_per_atom": 4.07, "band_gap_eV": 0.0, "states_at_fermi_level_per_eV_per_atom": 0.34, "unenhanced_sommerfeld_coefficient_mJ_per_K2_per_mol_of_atoms": 0.81, "density_g_per_cm3": 13.76, "volume_Å3_per_atom": 15.8, "magnetic_order": "none", "formation_energy_with_spin_orbit_eV_per_atom": -0.233, "band_gap_with_spin_orbit_eV": 0.0, "states_at_fermi_level_with_spin_orbit_per_eV_per_atom": 0.35, "dimensions_of_bonding": 3, "is_polar": false, "nearest_neighbours_Å": {"Pd–Ge": 2.59, "Pd–Au": 2.71}, "neighbours": {"Pd1": "2 Ge at 2.59 Å, 6 Au (2 at 2.71, 2 at 2.79 and 2 at 2.80 Å) and 4 Pd at 3.12 Å", "Pd2": "3 Ge (2 at 2.62 and 1 at 2.63 Å), 5 Au at 2.72 to 3.00 Å and 5 Pd (2 at 2.84, 1 at 3.00 and 2 at 3.12 Å)", "Au1": "8 Pd (4 at 2.79 and 4 at 3.00 Å) and 4 Au at 3.02 Å", "Au2": "8 Pd (4 at 2.71 and 4 at 2.72 Å) and 4 Ge at 2.91 Å [distorted cuboctahedron]", "Au3": "8 Pd (2 at 2.80, 2 at 2.81 and 4 at 2.90 Å) and 4 Au at 3.02 Å [cuboctahedron]", "Ge": "8 Pd (2 at 2.59, 4 at 2.62 and 2 at 2.63 Å) and 2 Au at 2.91 Å"}, "shortest_distances_of_other_pairs_Å": {"Ge–Ge": 3.25}, "lowest_mixture_of_other_formulas": [{"formula": "Pd3Au8", "space_group": "C2/m", "share_of_atoms": 0.458, "formation_energy_eV_per_atom": -0.099, "structure_is_from": "Alexandria"}, {"formula": "Pd2Ge", "space_group": "P-62m", "share_of_atoms": 0.3, "formation_energy_eV_per_atom": -0.522, "structure_is_from": "the Materials Project"}, {"formula": "Pd21Ge8", "space_group": "I4_1/a", "share_of_atoms": 0.242, "formation_energy_eV_per_atom": -0.468, "structure_is_from": "the Materials Project"}], "energy_above_that_mixture_meV_per_atom": 80}, "structure": {"cell": {"a": 4.26, "b": 12.827, "c": 6.939}, "sites": [["Pd", "4k", 0, 0, 0.2594], ["Pd", "8n", 0, 0.3231, 0.2836], ["Au", "2b", 0.5, 0, 0], ["Au", "2c", 0.5, 0, 0.5], ["Au", "4i", 0, 0.1667, 0], ["Ge", "4j", 0, 0.1545, 0.5]], "relaxed_in": "r²SCAN", "before_relaxation": {"source": "a calculated one from the Alexandria database", "space_group": "Cmmm", "cell": {"a": 4.311, "b": 12.988, "c": 6.973}, "sites": [["Pd", "4k", 0, 0, 0.2591], ["Pd", "8n", 0, 0.3235, 0.283], ["Au", "2b", 0.5, 0, 0], ["Au", "2c", 0.5, 0, 0.5], ["Au", "4i", 0, 0.1668, 0], ["Ge", "4j", 0, 0.1545, 0.5]]}}, "notes_on_the_results": {"notes": ["No lower state came from starting with parallel spins."]}, "run_times": {"relaxation_and_ground_state": ["The learned potential PET-MAD, first guess at the structure, which DFT may not use (12 atoms): 17 s on 4 vCPUs (AMD EPYC).", "r²SCAN single point, 4 runs (12 atoms): from 20 s (162 k-points, light settings) to 44 s (162 k-points, spin-polarised, light settings) on 4 vCPUs (Intel Xeon), summing to 2.2 min.", "r²SCAN single point (12 atoms, 480 k-points): 18 s on 16 vCPUs (Intel Xeon).", "r²SCAN relaxation, 2 runs (12 atoms): 27 s (216 k-points, 7 steps) and 28 s (480 k-points, 6 steps) on 16 vCPUs (Intel Xeon).", "r²SCAN single point with band energies (12 atoms, 216 k-points, bands at 208 k-points): 29 s on 16 vCPUs (Intel Xeon).", "r²SCAN single point with density of states (12 atoms, 144 k-points, 1,152-point k-mesh for the density of states): 21 s on 16 vCPUs (Intel Xeon).", "r²SCAN+SOC single point with density of states (12 atoms, 144 k-points, 1,152-point k-mesh for the density of states): 51 s on 16 vCPUs (Intel Xeon).", "Together these used 57 vCPU-minutes."]}}